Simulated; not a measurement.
{"formula": "Co3RhPt4", "space_group": "Pmma", "property": "electric field gradients and quadrupole couplings", "method": {"name": "r²SCAN", "program": "dft", "known_error": "These runs use the DFT code's usual PAW data, as the ground state did."}, "notes": ["The gradients are for atoms at rest. Vzz is the tensor's principal value of largest size. A coupling is the size of eQVzz/h, for the isotope's tabulated quadrupole moment Q (Stone, IAEA, INDC(NDS)-0833, 2021). A site's number counts its element's sites in the structure's order.", "Spin–orbit coupling is left out, which can move the gradients at and beside Pt. In our tests it moved some heavy elements' by next to nothing, and Bi's in Bi₂Se₃ by over half.", "The gradients are those of the magnetic state, whose order, uneven filling of the orbitals or slight distortion can give a site a gradient or an asymmetry that the structure's symmetry forbids. Where it makes a site's atoms differ, the largest is given. An NQR line leaves out the hyperfine field of that order, which would split it.", "The remaining notes are on the crystal's structure and ground state.", "r²SCAN puts the magnetic metals Cr, Fe and Co too low in energy beside many of their compounds, so one that has been made can seem unstable, most of all where that element is among its competing phases.", "The magnetic orders were compared without spin–orbit coupling, which is strong on Rh, and can change which is lowest.", "r²SCAN can give a metal moments that are too large, or that the real one lacks, and can choose the wrong order."], "caution": "Some of these results are doubtful; see the notes after them.", "structure": {"cell": {"a": 8.767, "b": 5.369, "c": 4.682}, "sites": [["Co", "2a", 0, 0, 0], ["Co", "2e", 0.25, 0, 0.3248], ["Co", "2f", 0.25, 0.5, 0.3234], ["Rh", "2b", 0, 0.5, 0], ["Pt", "4h", 0, 0.2463, 0.5], ["Pt", "4k", 0.25, 0.2497, 0.8349]], "relaxed_in": "r²SCAN", "starting_structure": "a calculated one from the Alexandria database"}, "values": {"sites": {"Co1": {"Vzz_1e21_V_per_m2": -5.03, "asymmetry": 0.08, "isotope": "59Co", "quadrupole_coupling_size_MHz": 51.0, "highest_NQR_line_MHz": 10.9}, "Co2": {"Vzz_1e21_V_per_m2": -2.1, "asymmetry": 0.33, "isotope": "59Co", "quadrupole_coupling_size_MHz": 21.3, "highest_NQR_line_MHz": 4.52}, "Co3": {"Vzz_1e21_V_per_m2": -2.22, "asymmetry": 0.75, "isotope": "59Co", "quadrupole_coupling_size_MHz": 22.6, "highest_NQR_line_MHz": 4.55}, "Rh": {"Vzz_1e21_V_per_m2": -4.04, "asymmetry": 0.43}, "Pt1": {"Vzz_1e21_V_per_m2": 3.86, "asymmetry": 0.28, "Vzz_axis": "at 90° to its shortest bond (to Pt)"}, "Pt2": {"Vzz_1e21_V_per_m2": 2.94, "asymmetry": 0.46, "Vzz_axis": "along c"}}}, "ground_state": {"method": "r²SCAN", "program": "dft", "energy_above_hull_meV_per_atom": 26, "magnetic_order": "ferromagnetic"}, "notes_on_the_results": {"notes": ["At Pt2, a coarser mesh of k-points changes the gradient by 11%.", "By Löwdin's projections in the DFT code, Pt1's d orbitals hold 9.00 electrons, and dxy + dx²−y² − (dxz + dyz)/2 − dz² is −0.06, with z along the axis of Vzz; Pt2's d orbitals hold 8.99 electrons, and dxy + dx²−y² − (dxz + dyz)/2 − dz² is −0.07, with z along the axis of Vzz. These counts move charge from anions to cations, so they compare only between sites with like neighbours, and to about 0.03 electron. A positive imbalance makes Vzz more positive, but uneven p orbitals, which aren't counted, often outweigh it.", "The gradient at Pt1 and Pt2 is what is left of large parts that cancel.", "At Co1, Co2, Co3 and Rh, a coarser mesh of k-points may change the gradient by up to a quarter, or by 0.04 × 10²¹ V/m² where it is small.", "We haven't compared a gradient at Pt1 and Pt2 with measurement, so the known error doesn't cover it."]}, "run_times": {"this_property": ["r²SCAN single point with electric field gradients (16 atoms, 900 k-points, spin-polarised): 4.4 min on 16 vCPUs (Intel Xeon).", "r²SCAN single point with electric field gradients on a coarser k-mesh as a check (16 atoms, 432 k-points, spin-polarised): 3.3 min on 16 vCPUs (Intel Xeon).", "r²SCAN single point (16 atoms, 432 k-points, spin-polarised): 2.7 min on 16 vCPUs (Intel Xeon).", "Together these used 2.8 vCPU-hours."]}}